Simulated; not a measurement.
{"formula": "Ni6PdO8", "space_group": "Fm-3m", "property": "altermagnetism and spin splitting", "method": {"name": "r²SCAN+U (U = 2.4 eV on Ni)", "program": "dft", "known_error": "Its classing of a given order agreed with a second analysis for all 137 antiferromagnets in our tests, so it is as sure as the calculated order and structure."}, "notes": ["In the calculated order, spins are opposed in half of the Ni–Ni pairs at 2.97 Å and in all at 4.20 Å. The real crystal's pattern can be another.", "The remaining notes are on the crystal's structure and ground state.", "In our tests on oxides of divalent Mn or Ni, the gap in r²SCAN with a U was mostly too narrow, by up to 1.8 eV.", "r²SCAN+U can choose the wrong magnetic order, or give one to a crystal that really has none."], "values": {"is_altermagnet": false, "largest_spin_moment_within_a_sphere_μB": 1.67, "best_other_order_less_best_altermagnet_meV_per_magnetic_atom": -74}, "structure": {"cell": {"a": 8.391}, "sites": [["Ni", "24d", 0, 0.25, 0.25], ["Pd", "4a", 0, 0, 0], ["O", "8c", 0.25, 0.25, 0.25], ["O", "24e", 0.2373, 0, 0]], "relaxed_in": "r²SCAN+U (U = 2.4 eV on Ni)", "starting_structure": "a calculated one from the Open Quantum Materials Database"}, "ground_state": {"method": "r²SCAN+U", "program": "dft", "energy_above_hull_meV_per_atom": 1, "magnetic_order": "antiferromagnetic"}, "notes_on_the_results": {"notes": ["It isn't an altermagnet, since no symmetry takes one spin's atoms to the other's, though its moments cancel. Of the orders that were searched, the best altermagnet lies 74 meV per Ni higher. That compares the best order of each sort on the structure and k-points of the search's rougher runs, and so leaves out what each gains by relaxing."]}}